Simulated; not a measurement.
{"material": "Au on Ga₂AsSb(001)", "family": "semiconductors under one contact", "design": {"semiconductor": "Ga2AsSb", "face": "(001)", "contact": "Au"}, "name": "Au on Ga₂AsSb(001)", "semiconductor": "Ga2AsSb", "semiconductor_face": "(001)", "contact": "Au", "contact_structure": "fcc", "contact_space_group": "Fm-3m", "spin": "none, so any magnetic order is left out", "terminating_element": null, "segregated_element": null, "method": "Periodic cells of alternating semiconductor and contact, each with two interfaces and its own orientation of the contact, which takes the strain. The learned potential PET-MAD chose each cell's endings and arrangement. Our DFT code then relaxed all but the semiconductor's middle in r²SCAN (PAW, 480 eV). A barrier joins r²SCAN's Fermi level to the bulk's HSE06 band edges through the electrostatic potential in that middle, with spin–orbit coupling in the valence edge. It and the interface energy are means of the cell's two interfaces. The interface energy is against the bulk semiconductor and the strained contact, whose strain energy is the learned potential's, at the chemical potentials given, which are in the middle of any range that is left free, and against the pure element for any added atoms. That with no reservoir has each cell at the potentials that favour it least, of those that the two crystals allow with the difference between the two mixed elements held as given. A relaxation has settled once its forces are under 0.12 eV/Å and the next step promises under 0.03 eV, or once they are under 0.35 eV/Å and two steps have gained under 0.03 eV.", "check_against_measurements": {"summary": "The calculated electron barriers were compared with 84 published values, for cleanly laid metals and a few silicides on 16 semiconductors, and their difference between two semiconductors under one contact was 0.42 eV off (root mean square), or 0.38 eV without two partly finished cases. Diamond, SiC, GaN and ZnO were then set aside, as their barriers had been 0.6 to 1.2 eV off in separate checks of changing the contact, and on the other eleven it was 0.30 eV off, against 0.58 eV for predicting none, with barriers that were 0.16 eV too low on average, and nearly 0.4 eV on ZnS, ZnTe and CdTe. The difference between two contacts on one III–V crystal was worse than predicting none, and so was that between two nitrides or other such compounds on Si or Ge. On Ge, counting a later comparison, six of the seven contacts that were calculated under 0.35 eV measure 0.49 to 0.60. The ordered alloys, InAs, GaSb, AlSb, AlP, BP, BAs, BeTe, CdSe, the polar faces of CdS, compound contacts on any of these but Si and Ge, hole barriers, interface energies and the effect of changing the face are unchecked.", "properties": {"electron barrier": {"bar": "missed, with an error in a change of 0.42 eV, against a bar of 0.40 and 1.50 for predicting no change, once two partly finished cases are counted", "least_change_taken_as_resolved": "0.45 eV"}}, "failed": {"a barrier's change between two contacts on one III–V crystal": "an error in a change of 0.22 eV, against a bar of 0.40 and 0.17 for predicting no change", "a barrier's change between two nitrides or other such compounds on Si or Ge": "an error in a change of 0.36 eV, against a bar of 0.40 and 0.26 for predicting no change"}}, "notes": ["arsenic's chemical potential is against its layers as r²SCAN relaxed them, which lie much further apart than in grey arsenic", "every interface is clean and at 0 K; the search lets the outer 3 to 4 Å of each crystal mix, which for a reactive metal can take up most or all of the contact, as that may be only 11 Å thick", "the search is short and can miss the lowest arrangement, and the barriers have no image lowering or band bending", "the k-mesh is shifted to leave out the zone's centre, so states at a band's very edge aren't sampled; a negative barrier means that the Fermi level lies in the band, and its size is rough", "VASP supplied the band edges' small steps from the k-mesh to the true extrema, and the spin–orbit shift", "the two mixed elements' chemical potentials differ as the energies of formation of GaAs and GaSb do, or as nearly as the contact allows", "Ga₂AsSb is an ordered crystal, which stands for the alloy with equal parts", "a parent compound's calculated gap is 0.2 to 0.4 eV too narrow, so this crystal's is probably narrower than the real alloy's"], "caution": "Some of these results are doubtful; see the notes after them.", "electron_barrier_eV": 0.27, "hole_barrier_eV": 0.14, "hse06_band_gap_eV": 0.41, "interface_energy_J_per_m2": 0.31, "interface_energy_with_no_reservoir_J_per_m2": 0.44, "values_are": "means over the cells", "cells_without_a_result": 0, "barrier_standard_error_eV": 0.07, "barrier_standard_error_is": "from the 0.14 eV by which such a contact's cells usually scatter", "chemical_potentials_against_the_elements_eV": {"Ga": -0.2, "As": -0.63, "Sb": -0.2, "Au": 0.0}, "cells": [{"contact_face": "(100)", "contact_strains_percent": [1.2, 1.2], "area_angstrom2": 69.7, "formula": "As16Au54Ga37Sb16", "electron_barrier_eV": 0.21, "hole_barrier_eV": 0.2, "interface_energy_J_per_m2": 0.28, "k_mesh": [4, 4, 1], "largest_force_eV_per_angstrom": 0.051, "relaxation_settled": true, "thickest_mixed_layer_angstrom": 3.9, "contact_atoms": 54, "contact_atoms_over_3.6_angstrom_from_the_semiconductors": 28, "structure_from_the_learned_potential": {"lattice_angstrom": [[8.351, 0.0, 0.0], [0.0, 8.351, 0.0], [-2.078, -2.164, 39.258]], "species": ["Ga", "Au", "Au", "Au", "Au", "Au", "Au", "Au", "Au", "Ga", "Ga", "Ga", "Ga", "Au", "Au", "Au", "Au", "Au", "Au", "Sb", "Sb", "Sb", "Sb", "Ga", "Ga", "Ga", "Ga", "As", "As", "As", "As", "Ga", "Ga", "Ga", "Ga", "Sb", "Sb", "Sb", "Sb", "Ga", "Ga", "Ga", "Ga", "As", "As", "As", "As", "Ga", "Ga", "Ga", "Ga", "Sb", "Sb", "Sb", "Sb", "Ga", "Ga", "Ga", "Ga", "As", "As", "As", "As", "Ga", "Ga", "Ga", "Ga", "Sb", "Sb", "Sb", "Sb", "Ga", "Ga", "Ga", "Ga", "As", "As", "As", "As", "Ga", "Ga", "Ga", "Ga", "Au", "Au", "Au", "Au", "Au", "Au", "Au", "Au", "Au", "Au", "Au", "Au", "Au", "Au", "Au", "Au", "Au", "Au", "Au", "Au", "Au", "Au", "Au", "Au", "Au", "Au", "Au", "Au", "Au", "Au", "Au", "Au", "Au", "Au", "Au", "Au", "Au", "Au", "Au", "Au"], "cartesian_positions_angstrom": [[4.17, 8.616, -15.64], [-0.004, 4.086, -15.438], [6.248, 6.297, -15.45], [2.098, 6.296, -15.447], [4.172, 4.205, -15.363], [-0.002, 8.526, -15.344], [2.157, 2.085, -15.156], [6.193, 2.086, -15.153], [4.173, 7.093, -13.612], [1.856, 4.277, -13.659], [6.486, 4.28, -13.658], [1.867, 8.405, -13.447], [6.476, 8.408, -13.45], [-0.008, 6.346, -13.499], [4.173, 4.264, -12.482], [6.188, 2.206, -12.125], [2.155, 2.204, -12.126], [6.194, 6.319, -11.762], [2.152, 6.308, -11.767], [8.348, 2.077, -10.519], [8.352, 6.257, -10.225], [4.172, 6.26, -10.07], [4.173, 2.086, -10.323], [8.354, 4.074, -8.741], [8.355, 0.084, -8.745], [4.178, 8.426, -8.604], [4.177, 4.08, -8.604], [6.294, 8.381, -7.291], [6.29, 4.158, -7.291], [2.062, 0.03, -7.29], [2.063, 4.156, -7.29], [6.273, 6.266, -5.924], [6.271, 2.097, -5.899], [2.079, 6.265, -5.923], [2.081, 2.096, -5.898], [8.351, 6.264, -4.326], [0.0, 2.088, -4.326], [4.176, 6.264, -4.326], [4.176, 2.088, -4.326], [0.0, 0.0, -2.748], [0.0, 4.176, -2.748], [4.176, 0.0, -2.748], [4.176, 4.176, -2.748], [6.264, 8.351, -1.374], [6.264, 4.176, -1.374], [2.088, 0.0, -1.374], [2.088, 4.176, -1.374], [6.264, 6.264, 0.0], [6.264, 2.088, 0.0], [2.088, 6.264, 0.0], [2.088, 2.088, 0.0], [8.351, 6.264, 1.579], [0.0, 2.088, 1.579], [4.176, 6.264, 1.579], [4.176, 2.088, 1.579], [0.0, 0.0, 3.158], [0.0, 4.176, 3.158], [4.176, 0.0, 3.158], [4.176, 4.176, 3.158], [6.264, 8.351, 4.531], [6.264, 4.176, 4.531], [2.088, 0.0, 4.531], [2.088, 4.176, 4.531], [6.262, 6.264, 5.91], [6.262, 2.088, 5.91], [2.086, 6.264, 5.911], [2.086, 2.088, 5.911], [-0.002, 2.084, 7.497], [4.174, 6.26, 7.497], [4.175, 2.084, 7.497], [-0.002, 6.26, 7.497], [0.002, 4.172, 9.084], [4.177, 4.172, 9.084], [4.177, -0.004, 9.084], [0.002, -0.004, 9.084], [6.265, 4.166, 10.461], [2.089, 4.166, 10.461], [2.089, -0.01, 10.462], [6.265, -0.01, 10.462], [2.09, 6.255, 11.918], [6.266, 6.255, 11.918], [2.09, 2.08, 11.917], [6.266, 2.08, 11.917], [-0.001, 6.257, 13.466], [-0.001, 2.083, 13.466], [4.176, 6.257, 13.466], [4.175, 2.083, 13.466], [6.263, -0.002, 13.689], [2.087, -0.002, 13.689], [2.087, 4.17, 13.69], [6.263, 4.172, 13.691], [2.087, 6.259, 15.667], [2.087, 2.088, 15.673], [6.263, 2.088, 15.674], [6.263, 6.26, 15.671], [4.176, -0.002, 15.688], [-0.002, -0.002, 15.688], [4.175, 4.172, 15.693], [-0.001, 4.172, 15.693], [0.001, 2.09, 17.735], [6.263, -0.003, 17.719], [-0.001, 6.26, 17.729], [6.264, 4.175, 17.733], [4.176, 2.09, 17.735], [2.088, -0.002, 17.712], [4.177, 6.259, 17.729], [2.088, 4.173, 17.73], [6.266, 2.075, 19.778], [4.169, -0.008, 19.768], [6.265, 6.266, 19.786], [4.172, 4.182, 19.79], [2.09, 2.083, 19.788], [0.01, -0.008, 19.767], [2.09, 6.269, 19.77], [0.009, 4.182, 19.789], [4.179, 2.042, 21.815], [2.091, 0.019, 21.848], [4.172, 6.289, 21.869], [2.093, 4.203, 21.841], [0.005, 2.043, 21.814], [6.267, -0.035, 21.817], [0.011, 6.288, 21.867], [6.269, 4.174, 21.798]]}, "structure_relaxed_in_r2scan": {"lattice_angstrom": [[8.351, 0.0, 0.0], [0.0, 8.351, 0.0], [-2.082, -2.159, 39.167]], "species": ["Ga", "Au", "Au", "Au", "Au", "Au", "Au", "Au", "Au", "Ga", "Ga", "Ga", "Ga", "Au", "Au", "Au", "Au", "Au", "Au", "Sb", "Sb", "Sb", "Sb", "Ga", "Ga", "Ga", "Ga", "As", "As", "As", "As", "Ga", "Ga", "Ga", "Ga", "Sb", "Sb", "Sb", "Sb", "Ga", "Ga", "Ga", "Ga", "As", "As", "As", "As", "Ga", "Ga", "Ga", "Ga", "Sb", "Sb", "Sb", "Sb", "Ga", "Ga", "Ga", "Ga", "As", "As", "As", "As", "Ga", "Ga", "Ga", "Ga", "Sb", "Sb", "Sb", "Sb", "Ga", "Ga", "Ga", "Ga", "As", "As", "As", "As", "Ga", "Ga", "Ga", "Ga", "Au", "Au", "Au", "Au", "Au", "Au", "Au", "Au", "Au", "Au", "Au", "Au", "Au", "Au", "Au", "Au", "Au", "Au", "Au", "Au", "Au", "Au", "Au", "Au", "Au", "Au", "Au", "Au", "Au", "Au", "Au", "Au", "Au", "Au", "Au", "Au", "Au", "Au", "Au", "Au"], "cartesian_positions_angstrom": [[4.173, 8.578, -15.672], [-0.003, 4.072, -15.423], [6.238, 6.264, -15.423], [2.11, 6.265, -15.422], [4.173, 4.183, -15.333], [-0.002, 8.544, -15.297], [2.166, 2.087, -15.137], [6.181, 2.087, -15.138], [4.174, 7.193, -13.565], [1.844, 4.291, -13.626], [6.502, 4.292, -13.625], [1.857, 8.4, -13.378], [6.488, 8.402, -13.381], [-0.003, 6.318, -13.48], [4.174, 4.273, -12.497], [6.179, 2.23, -12.121], [2.169, 2.229, -12.121], [6.192, 6.285, -11.768], [2.155, 6.277, -11.769], [8.35, 2.063, -10.528], [8.35, 6.245, -10.232], [4.174, 6.266, -10.095], [4.174, 2.098, -10.311], [8.351, 4.057, -8.763], [8.352, 0.074, -8.765], [4.176, 8.432, -8.623], [4.176, 4.094, -8.612], [6.294, 8.38, -7.306], [6.294, 4.156, -7.301], [2.058, 0.028, -7.306], [2.057, 4.156, -7.302], [6.274, 6.264, -5.93], [6.272, 2.094, -5.904], [2.077, 6.264, -5.93], [2.08, 2.094, -5.904], [8.351, 6.264, -4.326], [0.0, 2.088, -4.326], [4.176, 6.264, -4.326], [4.176, 2.088, -4.326], [0.0, 0.0, -2.748], [0.0, 4.176, -2.748], [4.176, 0.0, -2.748], [4.176, 4.176, -2.748], [6.264, 8.351, -1.374], [6.264, 4.176, -1.374], [2.088, 0.0, -1.374], [2.088, 4.176, -1.374], [6.264, 6.264, 0.0], [6.264, 2.088, 0.0], [2.088, 6.264, 0.0], [2.088, 2.088, 0.0], [8.351, 6.264, 1.579], [0.0, 2.088, 1.579], [4.176, 6.264, 1.579], [4.176, 2.088, 1.579], [0.0, 0.0, 3.158], [0.0, 4.176, 3.158], [4.176, 0.0, 3.158], [4.176, 4.176, 3.158], [6.264, 8.351, 4.531], [6.264, 4.176, 4.531], [2.088, 0.0, 4.531], [2.088, 4.176, 4.531], [6.263, 6.264, 5.916], [6.263, 2.087, 5.917], [2.087, 6.264, 5.917], [2.087, 2.086, 5.918], [-0.001, 2.082, 7.503], [4.176, 6.263, 7.5], [4.176, 2.082, 7.503], [-0.001, 6.263, 7.501], [0.002, 4.173, 9.085], [4.174, 4.173, 9.085], [4.177, -0.005, 9.098], [0.001, -0.005, 9.098], [6.264, 4.171, 10.454], [2.088, 4.175, 10.46], [2.088, -0.007, 10.469], [6.264, -0.009, 10.478], [2.088, 6.255, 11.935], [6.263, 6.24, 11.937], [2.088, 2.09, 11.928], [6.263, 2.094, 11.93], [0.003, 6.249, 13.472], [-0.0, 2.09, 13.459], [4.172, 6.249, 13.472], [4.176, 2.09, 13.459], [6.262, -0.014, 13.735], [2.086, -0.005, 13.742], [2.087, 4.166, 13.771], [6.263, 4.174, 13.772], [2.088, 6.262, 15.706], [2.088, 2.082, 15.705], [6.264, 2.078, 15.695], [6.263, 6.263, 15.709], [4.178, 0.002, 15.724], [-0.003, 0.002, 15.724], [4.176, 4.171, 15.74], [-0.001, 4.171, 15.74], [-0.001, 2.097, 17.748], [6.264, -0.01, 17.725], [-0.004, 6.256, 17.739], [6.264, 4.176, 17.753], [4.178, 2.097, 17.748], [2.088, 0.003, 17.706], [4.181, 6.256, 17.739], [2.089, 4.181, 17.742], [6.265, 2.085, 19.738], [4.168, -0.007, 19.73], [6.265, 6.266, 19.747], [4.166, 4.179, 19.778], [2.09, 2.091, 19.739], [0.01, -0.007, 19.73], [2.089, 6.27, 19.718], [0.013, 4.179, 19.777], [4.18, 2.034, 21.771], [2.09, 0.01, 21.765], [4.185, 6.294, 21.838], [2.091, 4.208, 21.794], [-0.0, 2.034, 21.771], [6.266, -0.019, 21.734], [-0.005, 6.294, 21.838], [6.267, 4.195, 21.75]]}}, {"contact_face": "(111)", "contact_strains_percent": [1.2, -2.6], "area_angstrom2": 87.2, "formula": "As20Au68Ga47Sb20", "electron_barrier_eV": 0.29, "hole_barrier_eV": 0.12, "interface_energy_J_per_m2": 0.34, "k_mesh": [6, 2, 1], "largest_force_eV_per_angstrom": 0.058, "relaxation_settled": true, "thickest_mixed_layer_angstrom": 4.6, "contact_atoms": 68, "contact_atoms_over_3.6_angstrom_from_the_semiconductors": 23, "structure_from_the_learned_potential": {"lattice_angstrom": [[4.176, 4.176, 0.0], [-12.527, 8.351, 0.0], [-5.406, 2.425, 39.568]], "species": ["Ga", "Au", "Au", "Au", "Au", "Au", "Au", "Au", "Au", "Au", "Au", "Au", "Ga", "Ga", "Ga", "Ga", "Au", "Ga", "Au", "Au", "Au", "Au", "Au", "Au", "Au", "Au", "Au", "Au", "Sb", "Sb", "Sb", "Sb", "Sb", "Ga", "Ga", "Ga", "Ga", "Ga", "As", "As", "As", "As", "As", "Ga", "Ga", "Ga", "Ga", "Ga", "Sb", "Sb", "Sb", "Sb", "Sb", "Ga", "Ga", "Ga", "Ga", "Ga", "As", "As", "As", "As", "As", "Ga", "Ga", "Ga", "Ga", "Ga", "Sb", "Sb", "Sb", "Sb", "Sb", "Ga", "Ga", "Ga", "Ga", "Ga", "As", "As", "As", "As", "As", "Ga", "Ga", "Ga", "Ga", "Ga", "Sb", "Sb", "Sb", "Sb", "Sb", "Ga", "Ga", "Ga", "Ga", "Ga", "As", "As", "As", "As", "As", "Ga", "Ga", "Au", "Au", "Au", "Au", "Ga", "Ga", "Au", "Au", "Au", "Au", "Au", "Au", "Ga", "Ga", "Au", "Au", "Au", "Au", "Au", "Au", "Au", "Au", "Au", "Au", "Au", "Au", "Au", "Au", "Au", "Au", "Au", "Au", "Au", "Au", "Au", "Au", "Au", "Au", "Au", "Au", "Au", "Au", "Au", "Au", "Au", "Au", "Au", "Au", "Au", "Au"], "cartesian_positions_angstrom": [[-0.266, 2.407, -16.307], [-9.428, 7.23, -16.113], [-3.656, 5.912, -16.274], [-8.062, 12.094, -16.065], [-2.964, 3.236, -16.292], [-1.619, 7.936, -16.145], [-10.217, 10.092, -16.197], [-7.333, 9.283, -16.117], [-0.738, 5.069, -16.115], [-4.464, 8.613, -16.083], [-6.537, 6.523, -16.02], [2.002, 5.069, -15.184], [-10.58, 7.716, -13.812], [-9.833, 11.28, -13.969], [-2.381, 4.513, -13.929], [-6.021, 8.233, -13.879], [-0.047, 6.752, -13.82], [-2.123, 8.499, -13.675], [-8.312, 6.056, -13.703], [-4.282, 6.289, -13.635], [0.074, 3.635, -13.657], [-0.073, 0.823, -13.334], [-8.407, 9.142, -13.468], [-2.025, 2.548, -12.052], [-2.065, 6.417, -11.958], [-6.269, 10.11, -11.895], [-10.495, 10.065, -11.811], [-6.309, 6.317, -11.802], [0.08, 6.32, -10.389], [-4.138, 6.299, -10.27], [-8.361, 10.401, -10.265], [-0.07, 2.085, -10.26], [-8.404, 6.258, -10.204], [-4.154, 4.178, -8.712], [0.038, 4.229, -8.729], [-4.163, 8.346, -8.634], [-0.037, -0.011, -8.669], [-8.371, 8.361, -8.633], [-10.467, 8.355, -7.281], [-2.058, 8.351, -7.292], [-6.265, 8.339, -7.272], [2.075, 4.178, -7.28], [-2.064, 4.196, -7.33], [-6.267, 10.436, -5.908], [-2.083, 6.265, -5.918], [-6.261, 6.256, -5.906], [-10.448, 10.439, -5.904], [-2.083, 2.112, -5.922], [-8.351, 6.264, -4.326], [0.0, 6.264, -4.326], [-4.176, 6.264, -4.326], [-8.351, 10.439, -4.326], [0.0, 2.088, -4.326], [-8.351, 8.351, -2.748], [-4.176, 4.176, -2.748], [-4.176, 8.351, -2.748], [0.0, 0.0, -2.748], [0.0, 4.176, -2.748], [-10.439, 8.351, -1.374], [-2.088, 8.351, -1.374], [-6.264, 8.351, -1.374], [2.088, 4.176, -1.374], [-2.088, 4.176, -1.374], [-6.264, 10.439, 0.0], [-2.088, 6.264, 0.0], [-6.264, 6.264, 0.0], [-10.439, 10.439, 0.0], [-2.088, 2.088, 0.0], [-8.351, 6.264, 1.579], [0.0, 6.264, 1.579], [-4.176, 6.264, 1.579], [-8.351, 10.439, 1.579], [0.0, 2.088, 1.579], [-8.351, 8.351, 3.158], [-4.176, 4.176, 3.158], [-4.176, 8.351, 3.158], [0.0, 0.0, 3.158], [0.0, 4.176, 3.158], [-10.439, 8.351, 4.531], [-2.088, 8.351, 4.531], [-6.264, 8.351, 4.531], [2.088, 4.176, 4.531], [-2.088, 4.176, 4.531], [-6.249, 10.434, 5.897], [-2.092, 6.266, 5.944], [-6.225, 6.258, 5.92], [-10.462, 10.442, 5.895], [-2.123, 2.098, 5.92], [-8.355, 10.424, 7.436], [-0.024, 2.128, 7.472], [-8.327, 6.224, 7.473], [-0.013, 6.288, 7.552], [-4.167, 6.244, 7.567], [4.122, 4.175, 8.973], [-8.334, 8.331, 9.006], [-0.008, 4.179, 9.123], [-4.121, 8.365, 9.133], [-4.175, 4.171, 9.223], [-10.468, 8.327, 10.305], [2.118, 4.152, 10.421], [-6.277, 8.38, 10.435], [-2.05, 4.116, 10.573], [-6.284, 4.172, 10.615], [-10.351, 10.382, 11.667], [-6.613, 10.48, 11.717], [-6.388, 6.347, 11.946], [-1.841, 1.972, 11.983], [-1.943, 6.203, 12.048], [-8.507, 10.41, 13.426], [-4.283, 6.183, 13.563], [-1.899, 3.987, 13.528], [-10.33, 8.05, 13.6], [-5.971, 8.664, 13.606], [-3.078, 8.476, 13.621], [0.667, 2.229, 13.663], [-4.471, 3.629, 13.728], [0.367, 5.091, 13.761], [3.036, 4.471, 13.865], [-8.04, 6.964, 13.891], [2.648, 2.689, 15.978], [-7.082, 10.327, 15.967], [-3.585, 6.848, 16.025], [-4.324, 9.621, 16.013], [-2.856, 4.076, 16.072], [0.571, 0.574, 16.059], [-0.132, 3.372, 16.148], [1.966, 5.473, 16.158], [-5.668, 4.782, 16.116], [-0.833, 6.176, 16.162], [-6.393, 7.517, 16.107], [-9.155, 8.294, 16.126], [-4.074, 5.253, 18.534], [-1.293, 4.535, 18.565], [-2.001, 7.326, 18.557], [-3.382, 2.463, 18.591], [-0.594, 1.754, 18.578], [-10.348, 9.434, 18.521], [-7.559, 8.745, 18.522], [1.495, 3.841, 18.606], [-8.257, 11.516, 18.499], [-9.665, 6.624, 18.48], [-6.875, 5.938, 18.494], [-4.775, 8.029, 18.516], [-4.592, 3.626, 20.997], [-1.79, 2.924, 21.006], [-2.477, 5.722, 21.012], [0.293, 5.013, 21.036], [3.111, 4.338, 21.047], [-10.806, 7.813, 20.962], [-8.005, 7.142, 20.882], [1.022, 2.225, 21.037], [-8.709, 9.942, 20.946], [-5.926, 9.197, 20.972], [-3.163, 8.476, 20.985], [-5.226, 6.416, 20.989]]}, "structure_relaxed_in_r2scan": {"lattice_angstrom": [[4.176, 4.176, 0.0], [-12.527, 8.351, 0.0], [-5.407, 2.418, 39.529]], "species": ["Ga", "Au", "Au", "Au", "Au", "Au", "Au", "Au", "Au", "Au", "Au", "Au", "Ga", "Ga", "Ga", "Ga", "Au", "Ga", "Au", "Au", "Au", "Au", "Au", "Au", "Au", "Au", "Au", "Au", "Sb", "Sb", "Sb", "Sb", "Sb", "Ga", "Ga", "Ga", "Ga", "Ga", "As", "As", "As", "As", "As", "Ga", "Ga", "Ga", "Ga", "Ga", "Sb", "Sb", "Sb", "Sb", "Sb", "Ga", "Ga", "Ga", "Ga", "Ga", "As", "As", "As", "As", "As", "Ga", "Ga", "Ga", "Ga", "Ga", "Sb", "Sb", "Sb", "Sb", "Sb", "Ga", "Ga", "Ga", "Ga", "Ga", "As", "As", "As", "As", "As", "Ga", "Ga", "Ga", "Ga", "Ga", "Sb", "Sb", "Sb", "Sb", "Sb", "Ga", "Ga", "Ga", "Ga", "Ga", "As", "As", "As", "As", "As", "Ga", "Ga", "Au", "Au", "Au", "Au", "Ga", "Ga", "Au", "Au", "Au", "Au", "Au", "Au", "Ga", "Ga", "Au", "Au", "Au", "Au", "Au", "Au", "Au", "Au", "Au", "Au", "Au", "Au", "Au", "Au", "Au", "Au", "Au", "Au", "Au", "Au", "Au", "Au", "Au", "Au", "Au", "Au", "Au", "Au", "Au", "Au", "Au", "Au", "Au", "Au", "Au", "Au"], "cartesian_positions_angstrom": [[-0.302, 2.363, -16.403], [-9.489, 7.25, -16.098], [-3.679, 5.927, -16.268], [-8.106, 12.108, -16.052], [-2.951, 3.242, -16.283], [-1.648, 7.99, -16.148], [-10.233, 10.097, -16.25], [-7.37, 9.279, -16.145], [-0.74, 5.108, -16.106], [-4.519, 8.627, -16.121], [-6.588, 6.539, -16.044], [2.02, 5.124, -15.075], [-10.579, 7.77, -13.785], [-9.935, 11.246, -14.008], [-2.379, 4.524, -13.95], [-6.044, 8.219, -13.924], [-0.028, 6.756, -13.775], [-2.065, 8.485, -13.638], [-8.293, 6.028, -13.702], [-4.224, 6.368, -13.564], [0.066, 3.648, -13.61], [-0.113, 0.752, -13.214], [-8.405, 9.198, -13.48], [-2.001, 2.637, -12.001], [-2.027, 6.404, -11.88], [-6.265, 10.08, -11.897], [-10.483, 9.998, -11.784], [-6.32, 6.342, -11.797], [0.128, 6.31, -10.338], [-4.149, 6.297, -10.246], [-8.357, 10.405, -10.242], [-0.053, 2.079, -10.232], [-8.411, 6.262, -10.182], [-4.153, 4.18, -8.695], [0.055, 4.22, -8.707], [-4.158, 8.354, -8.629], [-0.04, -0.022, -8.652], [-8.369, 8.365, -8.623], [-10.467, 8.348, -7.279], [-2.057, 8.345, -7.29], [-6.265, 8.334, -7.274], [2.081, 4.169, -7.264], [-2.056, 4.195, -7.327], [-6.267, 10.429, -5.908], [-2.082, 6.262, -5.915], [-6.26, 6.251, -5.905], [-10.447, 10.429, -5.899], [-2.082, 2.112, -5.919], [-8.351, 6.264, -4.326], [0.0, 6.264, -4.326], [-4.176, 6.264, -4.326], [-8.351, 10.439, -4.326], [0.0, 2.088, -4.326], [-8.351, 8.351, -2.748], [-4.176, 4.176, -2.748], [-4.176, 8.351, -2.748], [0.0, 0.0, -2.748], [0.0, 4.176, -2.748], [-10.439, 8.351, -1.374], [-2.088, 8.351, -1.374], [-6.264, 8.351, -1.374], [2.088, 4.176, -1.374], [-2.088, 4.176, -1.374], [-6.264, 10.439, 0.0], [-2.088, 6.264, 0.0], [-6.264, 6.264, 0.0], [-10.439, 10.439, 0.0], [-2.088, 2.088, 0.0], [-8.351, 6.264, 1.579], [0.0, 6.264, 1.579], [-4.176, 6.264, 1.579], [-8.351, 10.439, 1.579], [0.0, 2.088, 1.579], [-8.351, 8.351, 3.158], [-4.176, 4.176, 3.158], [-4.176, 8.351, 3.158], [0.0, 0.0, 3.158], [0.0, 4.176, 3.158], [-10.439, 8.351, 4.531], [-2.088, 8.351, 4.531], [-6.264, 8.351, 4.531], [2.088, 4.176, 4.531], [-2.088, 4.176, 4.531], [-6.241, 10.435, 5.9], [-2.087, 6.267, 5.943], [-6.22, 6.258, 5.923], [-10.458, 10.437, 5.893], [-2.121, 2.096, 5.915], [-8.351, 10.422, 7.436], [-0.023, 2.134, 7.464], [-8.317, 6.221, 7.478], [-0.007, 6.297, 7.549], [-4.158, 6.251, 7.566], [4.107, 4.18, 8.954], [-8.308, 8.328, 9.004], [-0.006, 4.189, 9.111], [-4.094, 8.363, 9.139], [-4.16, 4.182, 9.216], [-10.467, 8.351, 10.255], [2.106, 4.134, 10.4], [-6.245, 8.427, 10.432], [-2.037, 4.113, 10.553], [-6.25, 4.206, 10.595], [-10.342, 10.37, 11.656], [-6.623, 10.534, 11.686], [-6.392, 6.386, 11.939], [-1.862, 1.929, 11.973], [-1.94, 6.246, 12.012], [-8.479, 10.442, 13.408], [-4.208, 6.168, 13.473], [-1.925, 3.999, 13.409], [-10.267, 8.103, 13.56], [-6.017, 8.697, 13.622], [-3.075, 8.498, 13.623], [0.629, 2.189, 13.66], [-4.445, 3.636, 13.78], [0.343, 5.075, 13.783], [2.988, 4.43, 13.877], [-8.067, 6.886, 13.883], [2.652, 2.687, 16.002], [-7.102, 10.317, 15.988], [-3.611, 6.829, 15.989], [-4.351, 9.611, 16.045], [-2.847, 4.061, 16.109], [0.572, 0.554, 16.071], [-0.112, 3.357, 16.19], [1.976, 5.461, 16.198], [-5.686, 4.756, 16.142], [-0.839, 6.154, 16.169], [-6.422, 7.492, 16.11], [-9.167, 8.289, 16.14], [-4.074, 5.251, 18.504], [-1.294, 4.534, 18.575], [-2.025, 7.314, 18.526], [-3.388, 2.445, 18.571], [-0.587, 1.742, 18.584], [-10.343, 9.426, 18.529], [-7.553, 8.739, 18.518], [1.496, 3.832, 18.617], [-8.261, 11.501, 18.512], [-9.674, 6.616, 18.472], [-6.884, 5.933, 18.503], [-4.79, 8.015, 18.487], [-4.603, 3.621, 20.907], [-1.803, 2.926, 20.954], [-2.489, 5.736, 20.97], [0.284, 5.014, 21.011], [3.1, 4.345, 21.018], [-10.81, 7.813, 20.926], [-8.014, 7.143, 20.855], [1.007, 2.223, 20.994], [-8.714, 9.94, 20.92], [-5.937, 9.196, 20.958], [-3.198, 8.468, 20.922], [-5.239, 6.409, 20.946]]}}, {"contact_face": "(110)", "contact_strains_percent": [1.2, -4.5], "area_angstrom2": 69.7, "formula": "As16Au51Ga38Sb16", "electron_barrier_eV": 0.27, "hole_barrier_eV": 0.14, "interface_energy_J_per_m2": 0.37, "k_mesh": [4, 2, 1], "largest_force_eV_per_angstrom": 0.04, "relaxation_settled": true, "thickest_mixed_layer_angstrom": 3.7, "contact_atoms": 51, "contact_atoms_over_3.6_angstrom_from_the_semiconductors": 21, "structure_from_the_learned_potential": {"lattice_angstrom": [[4.176, 4.176, 0.0], [-8.351, 8.351, 0.0], [0.491, -2.298, 38.986]], "species": ["Au", "Au", "Au", "Au", "Au", "Au", "Ga", "Ga", "Au", "Ga", "Au", "Au", "Ga", "Au", "Au", "Ga", "Au", "Au", "Au", "Au", "Au", "Sb", "Sb", "Sb", "Sb", "Ga", "Ga", "Ga", "Ga", "As", "As", "As", "As", "Ga", "Ga", "Ga", "Ga", "Sb", "Sb", "Sb", "Sb", "Ga", "Ga", "Ga", "Ga", "As", "As", "As", "As", "Ga", "Ga", "Ga", "Ga", "Sb", "Sb", "Sb", "Sb", "Ga", "Ga", "Ga", "Ga", "As", "As", "As", "As", "Ga", "Ga", "Ga", "Ga", "Sb", "Sb", "Sb", "Sb", "Ga", "Ga", "Ga", "Ga", "As", "As", "As", "As", "Ga", "Ga", "Au", "Ga", "Ga", "Au", "Au", "Au", "Ga", "Au", "Au", "Au", "Au", "Au", "Au", "Au", "Au", "Au", "Au", "Au", "Au", "Au", "Au", "Au", "Au", "Au", "Au", "Au", "Au", "Au", "Au", "Au", "Au", "Au", "Au", "Au", "Au", "Au", "Au", "Au"], "cartesian_positions_angstrom": [[-6.757, 10.7, -16.11], [0.898, 7.206, -16.305], [-4.732, 12.867, -15.985], [-4.108, 7.876, -16.189], [-1.919, 10.005, -16.226], [-0.82, 4.536, -15.615], [-4.068, 10.359, -14.853], [1.646, 4.576, -14.231], [-3.651, 5.347, -14.716], [-1.692, 7.0, -15.448], [0.119, 2.526, -13.747], [-6.049, 8.872, -14.118], [-4.161, 7.406, -13.263], [0.12, 6.628, -13.627], [-4.392, 12.221, -13.148], [-1.928, 4.093, -13.236], [-2.002, 8.788, -13.594], [-2.146, 6.344, -11.944], [2.236, 6.012, -11.902], [-6.315, 6.964, -11.895], [2.09, 2.325, -11.806], [0.038, 6.192, -10.388], [-4.255, 6.281, -10.299], [-4.146, 10.465, -10.251], [0.048, 2.006, -10.17], [-0.022, 8.289, -8.756], [-0.019, 4.164, -8.683], [-4.159, 8.33, -8.675], [-8.337, 8.285, -8.579], [-2.073, 8.346, -7.307], [-6.233, 8.357, -7.259], [2.069, 4.189, -7.273], [-2.116, 4.191, -7.324], [-2.091, 6.264, -5.918], [-6.253, 6.258, -5.908], [-6.266, 10.454, -5.901], [2.083, 6.284, -5.916], [0.0, 6.264, -4.326], [-4.176, 6.264, -4.326], [-4.176, 10.439, -4.326], [0.0, 2.088, -4.326], [-4.176, 4.176, -2.748], [-4.176, 8.351, -2.748], [0.0, 0.0, -2.748], [0.0, 4.176, -2.748], [-2.088, 8.351, -1.374], [-6.264, 8.351, -1.374], [2.088, 4.176, -1.374], [-2.088, 4.176, -1.374], [-2.088, 6.264, 0.0], [-6.264, 6.264, 0.0], [-6.264, 10.439, 0.0], [2.088, 6.264, 0.0], [0.0, 6.264, 1.579], [-4.176, 6.264, 1.579], [-4.176, 10.439, 1.579], [0.0, 2.088, 1.579], [-4.176, 4.176, 3.158], [-4.176, 8.351, 3.158], [0.0, 0.0, 3.158], [0.0, 4.176, 3.158], [-2.088, 8.351, 4.531], [-6.264, 8.351, 4.531], [2.088, 4.176, 4.531], [-2.088, 4.176, 4.531], [-2.065, 6.262, 5.918], [-6.285, 6.266, 5.901], [-6.274, 10.437, 5.919], [2.087, 6.267, 5.912], [-4.184, 6.266, 7.452], [-4.187, 10.464, 7.502], [-0.013, 2.068, 7.513], [0.024, 6.233, 7.524], [-4.204, 8.346, 9.033], [-4.14, 4.199, 9.039], [0.086, 4.13, 9.123], [4.13, 4.177, 9.142], [-2.098, 8.356, 10.384], [-2.048, 4.219, 10.42], [-6.267, 8.344, 10.461], [2.097, 4.131, 10.621], [-2.185, 6.294, 11.745], [-5.965, 10.384, 11.959], [-2.357, 2.156, 11.848], [-2.196, 10.392, 11.805], [0.218, 7.897, 13.015], [-4.252, 6.179, 13.198], [-4.031, 10.4, 13.529], [-6.216, 8.276, 13.702], [-0.922, 2.806, 13.935], [0.565, 4.87, 13.874], [-1.625, 6.557, 14.207], [1.68, 2.478, 14.661], [-0.47, 0.416, 14.932], [-3.804, 8.068, 15.252], [-3.114, 3.164, 15.352], [-1.805, 10.102, 15.34], [-4.323, 10.559, 16.598], [-1.384, 7.687, 16.77], [-6.358, 8.496, 16.634], [-0.636, 2.811, 16.647], [-3.411, 5.612, 16.643], [1.413, 4.803, 16.641], [-3.898, 8.085, 18.212], [-1.01, 5.237, 18.156], [1.716, 2.468, 18.217], [-5.993, 6.038, 18.223], [-3.094, 3.162, 18.24], [-0.351, 0.369, 18.217], [-3.538, 5.653, 19.71], [-0.668, 2.788, 19.765], [-6.289, 8.418, 19.78], [-1.449, 7.771, 19.701], [1.416, 4.886, 19.73], [-4.223, 10.486, 19.764], [-3.124, 3.19, 21.202], [-0.348, 0.352, 21.299], [-6.011, 6.004, 21.308], [-1.077, 5.287, 21.1], [1.723, 2.455, 21.348], [-3.87, 8.082, 21.316]]}, "structure_relaxed_in_r2scan": {"lattice_angstrom": [[4.176, 4.176, 0.0], [-8.351, 8.351, 0.0], [0.53, -2.278, 38.975]], "species": ["Au", "Au", "Au", "Au", "Au", "Au", "Ga", "Ga", "Au", "Ga", "Au", "Au", "Ga", "Au", "Au", "Ga", "Au", "Au", "Au", "Au", "Au", "Sb", "Sb", "Sb", "Sb", "Ga", "Ga", "Ga", "Ga", "As", "As", "As", "As", "Ga", "Ga", "Ga", "Ga", "Sb", "Sb", "Sb", "Sb", "Ga", "Ga", "Ga", "Ga", "As", "As", "As", "As", "Ga", "Ga", "Ga", "Ga", "Sb", "Sb", "Sb", "Sb", "Ga", "Ga", "Ga", "Ga", "As", "As", "As", "As", "Ga", "Ga", "Ga", "Ga", "Sb", "Sb", "Sb", "Sb", "Ga", "Ga", "Ga", "Ga", "As", "As", "As", "As", "Ga", "Ga", "Au", "Ga", "Ga", "Au", "Au", "Au", "Ga", "Au", "Au", "Au", "Au", "Au", "Au", "Au", "Au", "Au", "Au", "Au", "Au", "Au", "Au", "Au", "Au", "Au", "Au", "Au", "Au", "Au", "Au", "Au", "Au", "Au", "Au", "Au", "Au", "Au", "Au", "Au"], "cartesian_positions_angstrom": [[-6.779, 10.64, -16.113], [0.891, 7.233, -16.358], [-4.754, 12.818, -16.061], [-4.121, 7.84, -16.215], [-1.923, 9.964, -16.269], [-0.848, 4.558, -15.602], [-4.071, 10.361, -14.915], [1.658, 4.548, -14.305], [-3.63, 5.338, -14.717], [-1.669, 7.036, -15.48], [0.144, 2.501, -13.726], [-6.003, 8.872, -14.066], [-4.158, 7.39, -13.215], [0.174, 6.615, -13.668], [-4.422, 12.206, -13.182], [-1.891, 4.129, -13.187], [-1.991, 8.782, -13.586], [-2.118, 6.388, -11.911], [2.274, 6.025, -11.904], [-6.356, 6.942, -11.89], [2.098, 2.289, -11.755], [0.069, 6.202, -10.36], [-4.28, 6.278, -10.291], [-4.144, 10.458, -10.194], [0.048, 2.022, -10.119], [-0.026, 8.297, -8.753], [-0.005, 4.189, -8.665], [-4.176, 8.314, -8.654], [-8.343, 8.289, -8.547], [-2.076, 8.338, -7.306], [-6.24, 8.354, -7.239], [2.067, 4.198, -7.252], [-2.118, 4.199, -7.326], [-2.091, 6.263, -5.915], [-6.254, 6.247, -5.905], [-6.265, 10.452, -5.892], [2.082, 6.296, -5.911], [0.0, 6.264, -4.326], [-4.176, 6.264, -4.326], [-4.176, 10.439, -4.326], [0.0, 2.088, -4.326], [-4.176, 4.176, -2.748], [-4.176, 8.351, -2.748], [0.0, 0.0, -2.748], [0.0, 4.176, -2.748], [-2.088, 8.351, -1.374], [-6.264, 8.351, -1.374], [2.088, 4.176, -1.374], [-2.088, 4.176, -1.374], [-2.088, 6.264, 0.0], [-6.264, 6.264, 0.0], [-6.264, 10.439, 0.0], [2.088, 6.264, 0.0], [0.0, 6.264, 1.579], [-4.176, 6.264, 1.579], [-4.176, 10.439, 1.579], [0.0, 2.088, 1.579], [-4.176, 4.176, 3.158], [-4.176, 8.351, 3.158], [0.0, 0.0, 3.158], [0.0, 4.176, 3.158], [-2.088, 8.351, 4.531], [-6.264, 8.351, 4.531], [2.088, 4.176, 4.531], [-2.088, 4.176, 4.531], [-2.064, 6.259, 5.919], [-6.29, 6.267, 5.898], [-6.282, 10.434, 5.92], [2.082, 6.267, 5.915], [-4.188, 6.261, 7.442], [-4.195, 10.47, 7.492], [-0.022, 2.07, 7.514], [0.019, 6.231, 7.534], [-4.219, 8.345, 9.004], [-4.161, 4.2, 9.041], [0.087, 4.124, 9.132], [4.099, 4.178, 9.135], [-2.13, 8.383, 10.361], [-2.066, 4.264, 10.411], [-6.281, 8.352, 10.406], [2.081, 4.107, 10.635], [-2.19, 6.33, 11.743], [-5.974, 10.333, 11.966], [-2.302, 2.178, 11.797], [-2.208, 10.433, 11.777], [0.238, 7.896, 13.026], [-4.27, 6.201, 13.178], [-4.023, 10.4, 13.524], [-6.203, 8.276, 13.734], [-0.882, 2.797, 13.926], [0.596, 4.918, 13.876], [-1.646, 6.58, 14.204], [1.657, 2.483, 14.637], [-0.447, 0.404, 14.97], [-3.818, 8.076, 15.307], [-3.088, 3.153, 15.364], [-1.795, 10.093, 15.351], [-4.347, 10.572, 16.597], [-1.366, 7.699, 16.763], [-6.369, 8.488, 16.658], [-0.624, 2.786, 16.667], [-3.387, 5.611, 16.626], [1.431, 4.764, 16.652], [-3.906, 8.098, 18.204], [-0.994, 5.237, 18.1], [1.731, 2.445, 18.245], [-5.987, 6.038, 18.206], [-3.072, 3.141, 18.229], [-0.354, 0.372, 18.231], [-3.528, 5.658, 19.639], [-0.655, 2.793, 19.786], [-6.285, 8.402, 19.773], [-1.441, 7.778, 19.661], [1.415, 4.87, 19.71], [-4.202, 10.48, 19.762], [-3.121, 3.214, 21.136], [-0.322, 0.353, 21.294], [-5.981, 5.984, 21.283], [-1.071, 5.303, 21.032], [1.729, 2.456, 21.347], [-3.859, 8.05, 21.28]]}}, {"contact_face": "(110)", "contact_strains_percent": [1.2, -4.5], "area_angstrom2": 69.7, "formula": "As16Au48Ga39Sb16", "electron_barrier_eV": 0.32, "hole_barrier_eV": 0.1, "interface_energy_J_per_m2": 0.26, "k_mesh": [4, 4, 1], "largest_force_eV_per_angstrom": 0.086, "relaxation_settled": true, "thickest_mixed_layer_angstrom": 2.4, "contact_atoms": 48, "contact_atoms_over_3.6_angstrom_from_the_semiconductors": 22, "structure_from_the_learned_potential": {"lattice_angstrom": [[8.351, 0.0, 0.0], [0.0, 8.351, 0.0], [-3.597, -1.724, 38.226]], "species": ["Au", "Au", "Au", "Au", "Au", "Au", "Ga", "Au", "Au", "Ga", "Au", "Au", "Au", "Au", "Au", "Au", "Ga", "Ga", "Ga", "Sb", "Sb", "Sb", "Sb", "Ga", "Ga", "Ga", "Ga", "As", "As", "As", "As", "Ga", "Ga", "Ga", "Ga", "Sb", "Sb", "Sb", "Sb", "Ga", "Ga", "Ga", "Ga", "As", "As", "As", "As", "Ga", "Ga", "Ga", "Ga", "Sb", "Sb", "Sb", "Sb", "Ga", "Ga", "Ga", "Ga", "As", "As", "As", "As", "Ga", "Ga", "Ga", "Ga", "Sb", "Sb", "Sb", "Sb", "Ga", "Ga", "Ga", "Ga", "As", "As", "As", "As", "Ga", "Ga", "Ga", "Ga", "Au", "Au", "Au", "Au", "Ga", "Ga", "Au", "Au", "Au", "Au", "Au", "Au", "Au", "Au", "Au", "Au", "Au", "Au", "Au", "Au", "Au", "Au", "Au", "Au", "Au", "Au", "Au", "Au", "Au", "Au", "Au", "Au", "Au", "Au", "Au", "Au"], "cartesian_positions_angstrom": [[3.596, 4.462, -15.886], [3.479, 1.672, -15.802], [3.499, 7.259, -15.795], [7.683, 1.712, -15.638], [7.709, 7.282, -15.639], [7.874, 4.536, -15.612], [1.453, 6.146, -14.501], [5.325, 5.922, -14.19], [5.312, 2.808, -14.122], [0.759, 3.057, -13.886], [0.949, 0.439, -13.659], [6.447, 0.179, -13.436], [3.71, 0.292, -13.306], [2.939, 4.174, -13.215], [7.178, 4.387, -12.771], [2.07, 6.761, -12.058], [2.247, 1.996, -11.896], [6.082, 6.61, -11.83], [6.342, 2.116, -11.807], [-0.003, 6.207, -10.442], [0.12, 2.036, -10.251], [4.013, 6.312, -10.256], [4.256, 2.095, -10.188], [8.347, 8.263, -8.707], [0.024, 4.176, -8.714], [4.16, 4.214, -8.656], [4.166, -0.007, -8.616], [6.275, 8.341, -7.289], [6.277, 4.192, -7.315], [2.067, -0.003, -7.278], [2.08, 4.194, -7.282], [6.268, 6.264, -5.913], [6.268, 2.094, -5.926], [2.086, 6.274, -5.904], [2.08, 2.094, -5.913], [8.351, 6.264, -4.326], [0.0, 2.088, -4.326], [4.176, 6.264, -4.326], [4.176, 2.088, -4.326], [0.0, 0.0, -2.748], [0.0, 4.176, -2.748], [4.176, 0.0, -2.748], [4.176, 4.176, -2.748], [6.264, 8.351, -1.374], [6.264, 4.176, -1.374], [2.088, 0.0, -1.374], [2.088, 4.176, -1.374], [6.264, 6.264, 0.0], [6.264, 2.088, 0.0], [2.088, 6.264, 0.0], [2.088, 2.088, 0.0], [8.351, 6.264, 1.579], [0.0, 2.088, 1.579], [4.176, 6.264, 1.579], [4.176, 2.088, 1.579], [0.0, 0.0, 3.158], [0.0, 4.176, 3.158], [4.176, 0.0, 3.158], [4.176, 4.176, 3.158], [6.264, 8.351, 4.531], [6.264, 4.176, 4.531], [2.088, 0.0, 4.531], [2.088, 4.176, 4.531], [6.262, 6.273, 5.913], [6.262, 2.08, 5.913], [2.087, 6.273, 5.914], [2.087, 2.08, 5.915], [-0.002, 2.051, 7.497], [4.177, 2.051, 7.497], [-0.002, 6.292, 7.497], [4.177, 6.293, 7.497], [4.178, 4.172, 9.017], [0.002, 4.172, 9.016], [0.004, -0.004, 9.156], [4.177, -0.004, 9.157], [6.266, 4.169, 10.365], [2.09, 4.169, 10.366], [6.266, -0.007, 10.554], [2.09, -0.007, 10.558], [6.268, 2.164, 11.859], [2.089, 6.175, 11.862], [2.089, 2.164, 11.859], [6.268, 6.175, 11.86], [4.179, 5.76, 13.263], [4.178, 2.569, 13.262], [0.001, 2.569, 13.266], [0.001, 5.76, 13.266], [4.178, 8.338, 13.857], [-0.001, 8.338, 13.867], [6.266, 4.161, 14.69], [2.088, 4.162, 14.684], [2.087, 1.381, 14.881], [6.264, 1.381, 14.882], [6.264, 6.943, 14.885], [2.087, 6.944, 14.879], [4.175, 2.79, 16.372], [8.355, 2.789, 16.382], [8.352, 5.526, 16.376], [4.172, 5.526, 16.37], [4.169, -0.017, 16.527], [8.35, -0.017, 16.536], [2.084, 6.929, 17.958], [6.253, 6.928, 17.953], [2.091, 1.383, 17.968], [6.26, 1.386, 17.952], [2.096, 4.158, 17.896], [6.265, 4.158, 17.889], [8.353, 8.334, 19.494], [4.158, 8.327, 19.506], [8.379, 2.766, 19.433], [4.169, 2.764, 19.442], [8.367, 5.547, 19.433], [4.163, 5.549, 19.442], [6.218, 1.366, 20.986], [2.149, 1.372, 21.054], [6.229, 4.154, 20.902], [2.151, 4.155, 21.008], [6.207, 6.938, 20.996], [2.079, 6.928, 21.048]]}, "structure_relaxed_in_r2scan": {"lattice_angstrom": [[8.351, 0.0, 0.0], [0.0, 8.351, 0.0], [-3.556, -1.749, 38.165]], "species": ["Au", "Au", "Au", "Au", "Au", "Au", "Ga", "Au", "Au", "Ga", "Au", "Au", "Au", "Au", "Au", "Au", "Ga", "Ga", "Ga", "Sb", "Sb", "Sb", "Sb", "Ga", "Ga", "Ga", "Ga", "As", "As", "As", "As", "Ga", "Ga", "Ga", "Ga", "Sb", "Sb", "Sb", "Sb", "Ga", "Ga", "Ga", "Ga", "As", "As", "As", "As", "Ga", "Ga", "Ga", "Ga", "Sb", "Sb", "Sb", "Sb", "Ga", "Ga", "Ga", "Ga", "As", "As", "As", "As", "Ga", "Ga", "Ga", "Ga", "Sb", "Sb", "Sb", "Sb", "Ga", "Ga", "Ga", "Ga", "As", "As", "As", "As", "Ga", "Ga", "Ga", "Ga", "Au", "Au", "Au", "Au", "Ga", "Ga", "Au", "Au", "Au", "Au", "Au", "Au", "Au", "Au", "Au", "Au", "Au", "Au", "Au", "Au", "Au", "Au", "Au", "Au", "Au", "Au", "Au", "Au", "Au", "Au", "Au", "Au", "Au", "Au", "Au", "Au"], "cartesian_positions_angstrom": [[3.633, 4.479, -15.896], [3.485, 1.686, -15.841], [3.526, 7.273, -15.869], [7.74, 1.717, -15.658], [7.729, 7.289, -15.668], [7.931, 4.541, -15.606], [1.478, 6.159, -14.525], [5.304, 5.975, -14.176], [5.197, 2.777, -14.039], [0.573, 3.037, -13.749], [0.943, 0.419, -13.657], [6.475, 0.169, -13.454], [3.712, 0.3, -13.346], [2.805, 4.145, -13.238], [7.016, 4.371, -12.728], [2.123, 6.743, -12.094], [2.266, 1.947, -11.902], [6.121, 6.649, -11.781], [6.33, 2.058, -11.768], [0.056, 6.225, -10.467], [0.138, 2.011, -10.257], [4.036, 6.338, -10.274], [4.245, 2.106, -10.172], [8.358, 8.243, -8.706], [0.036, 4.192, -8.749], [4.162, 4.252, -8.669], [4.165, -0.011, -8.608], [6.282, 8.341, -7.29], [6.286, 4.196, -7.335], [2.069, -0.009, -7.266], [2.081, 4.192, -7.289], [6.27, 6.26, -5.914], [6.272, 2.101, -5.931], [2.087, 6.264, -5.899], [2.08, 2.095, -5.913], [8.351, 6.264, -4.326], [0.0, 2.088, -4.326], [4.176, 6.264, -4.326], [4.176, 2.088, -4.326], [0.0, 0.0, -2.748], [0.0, 4.176, -2.748], [4.176, 0.0, -2.748], [4.176, 4.176, -2.748], [6.264, 8.351, -1.374], [6.264, 4.176, -1.374], [2.088, 0.0, -1.374], [2.088, 4.176, -1.374], [6.264, 6.264, 0.0], [6.264, 2.088, 0.0], [2.088, 6.264, 0.0], [2.088, 2.088, 0.0], [8.351, 6.264, 1.579], [0.0, 2.088, 1.579], [4.176, 6.264, 1.579], [4.176, 2.088, 1.579], [0.0, 0.0, 3.158], [0.0, 4.176, 3.158], [4.176, 0.0, 3.158], [4.176, 4.176, 3.158], [6.264, 8.351, 4.531], [6.264, 4.176, 4.531], [2.088, 0.0, 4.531], [2.088, 4.176, 4.531], [6.259, 6.273, 5.917], [6.259, 2.078, 5.917], [2.083, 6.272, 5.917], [2.084, 2.079, 5.917], [-0.005, 2.05, 7.502], [4.171, 2.049, 7.503], [-0.006, 6.295, 7.505], [4.17, 6.296, 7.502], [4.17, 4.173, 9.018], [-0.008, 4.171, 9.021], [-0.007, -0.003, 9.162], [4.165, -0.005, 9.162], [6.253, 4.168, 10.376], [2.081, 4.173, 10.366], [6.255, -0.006, 10.552], [2.077, -0.001, 10.557], [6.26, 2.163, 11.878], [2.093, 6.17, 11.87], [2.08, 2.18, 11.877], [6.258, 6.172, 11.875], [4.175, 5.784, 13.26], [4.171, 2.554, 13.265], [-0.006, 2.573, 13.261], [0.001, 5.776, 13.26], [4.185, 8.346, 13.829], [0.009, 8.35, 13.815], [6.263, 4.166, 14.69], [2.098, 4.163, 14.688], [2.076, 1.376, 14.955], [6.268, 1.38, 14.949], [6.265, 6.947, 14.956], [2.085, 6.949, 14.958], [4.166, 2.801, 16.408], [8.354, 2.803, 16.41], [8.351, 5.516, 16.408], [4.164, 5.514, 16.397], [4.151, -0.011, 16.551], [8.333, -0.014, 16.555], [2.078, 6.938, 17.955], [6.24, 6.935, 17.932], [2.084, 1.38, 17.974], [6.244, 1.385, 17.936], [2.087, 4.157, 17.888], [6.257, 4.158, 17.88], [8.376, 8.34, 19.481], [4.165, 8.322, 19.506], [8.384, 2.764, 19.4], [4.181, 2.761, 19.413], [8.376, 5.547, 19.377], [4.172, 5.545, 19.39], [6.261, 1.359, 20.927], [2.208, 1.367, 21.04], [6.262, 4.154, 20.858], [2.2, 4.15, 20.954], [6.243, 6.928, 20.924], [2.119, 6.924, 21.012]]}}], "notes_on_the_results": {"notes": ["in all of its cells the two crystals have mixed, so the interface isn't abrupt: the barrier there is that of the mixed layer found, and not of the contact's own crystal and face, and the interface energy includes the heat of that reaction, as far as this thin cell and short search let it go", "the search could add or remove atoms at the chemical potentials given, as if from a reservoir, and the interface energy includes what that gained; had the two crystals been their only source, with pure elements left over or the alloy's proportions shifted, the same cells would give 0.44 J/m², or less if those elements reacted in turn", "along (001) this ordered alloy is a stack of pure planes, and the search tried only three of each face's four endings, so which parent compound's layer meets the contact, and a surplus of up to a plane, may come from that limit or from only a slight preference"]}, "run_times": ["structure search with the learned potential PET-MAD, 6 runs (119 to 156 atoms): 443 to 815 s each on 16 vCPUs (AMD EPYC, Intel Xeon).", "r²SCAN relaxation in our DFT code, 4 runs (119 to 155 atoms): 144 to 243 s each on 16 vCPUs (AMD EPYC).", "r²SCAN single point in our DFT code (123 atoms): 991 s on 16 vCPUs (AMD EPYC).", "r²SCAN single point in our DFT code (155 atoms): 240 s on 60 vCPUs (AMD EPYC).", "r²SCAN single point in our DFT code, 2 runs (119 to 121 atoms): 163 to 255 s each on 16 vCPUs (Intel Xeon)."]}